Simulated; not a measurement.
{"property": "formation energy and charge levels of a defect in a 2D semiconductor or insulator", "host": "monolayer InSe (GaSe type)", "formula": "InSe", "defect": "an adatom of Ti", "symbol": "Ti_ad", "series": ["Adatoms on monolayer InSe, with what is put in changing", "Monolayers with Ti as an adatom, with the host changing"], "method": "Plane-wave PAW DFT in our DFT code, on a free-standing monolayer that repeats only in its plane, with no symmetry and no vibrations. r²SCAN+rVV10 made 139 rough relaxations in a cell of 36 sites at one k-point, from different sites, remade bonds, random moves and net spins, and from the lowest neutral shapes among 120 relaxations in the learned potential PET-MAD and in another. r²SCAN+rVV10 relaxed the lowest few at each charge in the main cell of 144 sites at Γ, and HSE06, which has no dispersion here, relaxed the lowest few of those, and each charge's shape at the next. r²SCAN+rVV10 also tried HSE06's lowest. rev-vdW-DF2 relaxed only r²SCAN+rVV10's lowest, or failing that HSE06's. Each of these three functionals has its own lattice, which is held. Forces were brought under 0.025 eV/Å. The charges from −2 to +2 were tried. The screened hybrid is a single point on HSE06's structure. It is r²SCAN with a share of exact exchange that follows the sheet's calculated screening, from 14% at short range to 100% at long range. Spin–orbit coupling is only in the values that name it, which are single points with any moment along the normal. Each listed charge's lowest state in the main cell was tested by our DFT code's search for lower electronic states. A charged cell is corrected to a lone defect by our own form of the dielectric-slab correction (after Komsa and others, Phys. Rev. X 4, 031044), with r²SCAN+rVV10's static polarisabilities and the far atoms' potentials.", "lab_check_and_known_error": "This kind missed its lab check for levels, sites and ionisation energies, and passed it for the type of doping. The levels were measured by tunnelling in Mo and W dichalcogenides on substrates, while these sheets are free, and are themselves uncertain by 0.1 to 0.35 eV. With spin–orbit shifts added, HSE06's one-electron levels missed 21 measured depths by 0.30 eV on average (14% of the gap, against a mark of 10%), mostly by being shallower, and ordered 87% of clearly different pairs rightly. Its charge transition levels missed 12 by 0.29 eV (15%), the screened hybrid's by 0.27 (14%), and both ordered only 55% rightly. HSE06 had the measured type of doping in 24 of 26 cases, and the site, shape or spin in 10 of 14, some of them measured on thicker crystals, and two hosts' ionisation energies missed by 3% on average. Before doubtful measurements were set aside those were 25 of 29, 10 of 15 and, for three hosts, 6%. No formation energy was checked against a measurement. In r²SCAN+rVV10, and mostly in Mo and W dichalcogenides, a cell about twice as large moved formation energies and levels by 0.02 eV on average (under 1% of the mean energy or gap), though a shallow carrier's can move by 0.2. In that functional VASP repeated 49 formation energies to 0.02 eV on average (0.7% of their mean size), and 99 levels to under 0.01 eV (0.3% of the gap). In 59 cases from across this kind, a search with three times the starts found an HSE06 state that was over 0.1 eV lower (4% of a typical gap) at 10 of 195 charges, by up to 0.85 eV, though at none in a Mo or W dichalcogenide.", "definitions": "A defect counts as named while its guests stay near their sites and no other atom leaves its own by most of a bond. Other defects of the same atoms, such as swaps, weren't searched in full. Charge transition levels are thermodynamic, between the lowest shapes and spins found at each charge, and include the weakly screened energy of charging a sheet in vacuum. Of the band gaps, only the screened hybrid's and G₀W₀'s have that energy too, so a level just beyond another method's edge (a negative depth) can be inside a free sheet's gap. The screened hybrid's depths can be a few tenths of an eV too large, as its gap is mostly wider than G₀W₀'s and lacks spin–orbit coupling. A substrate or a dielectric would narrow the gap, and make donors and acceptors shallower. A carrier spreads over the cell if its mean weight on the outer half of the atoms is over 60% of that on all. A charge that is only such a carrier isn't counted, and a method that doesn't hold a charge has no value for its levels. A defect that is positive at mid-gap acts as a donor, and one that is negative as an acceptor, while a neutral one may still be a deep trap. There two charges are given where a level lies within 0.1 eV, and a neutral defect's spread carrier counts as given up. The screening length is 2π times the in-plane polarisability. One-electron levels are Kohn–Sham eigenvalues above that method's valence band, aligned by the far atoms with no charge correction. They're among the ten bands on either side of the last filled one, less those that spread over the cell. Without spin or spin–orbit coupling each holds two electrons. HSE06's solid reservoirs have r²SCAN+rVV10's cells, which are scaled to its own minimum unless they hold layers, chains or molecules. In a limit that is rich in one of the host's elements, the monolayer sets the other's, and no further compound is considered. A method in which the monolayer is unstable against its elements has no such limits. Heights count from the bent sheet, and nearest atoms are in Å from the defect's middle, with z along the normal. Moments are Hirshfeld's. A small v is a vacancy.", "notes": ["Ti_ad(0) is counted, in r²SCAN+rVV10 and the runs that start from it, with a net spin of 0 μB and another shape. There: One Se lies 1.66 Å outwards and 0.36 Å sideways from a site of Se, with 1 Ti at 2.29 Å and 1 In at 2.79 Å. From it, that site's other neighbours are 2 In at 3.94 Å. One Ti lies 0.37 Å beyond the sheet's outer plane of atoms, with 3 Se at 2.29 and 2.65 (×2) Å and 4 In at 2.76 (×2), 3.32 and 3.54 Å. Around a taken site of Se, In–In has closed from 4.01 to 3.29 Å and In–In has closed from 4.01 to 3.30 Å. The sheet bends by 0.2 Å across the cell.", "Ti_ad(0) has another spin within 0.05 eV in HSE06, so its spin is undecided.", "At the charge -2, HSE06 didn't hold a further electron at the defect.", "In HSE06 the charge -1 is stable over less than 0.15 eV, which is within the method's error."], "host_values": {"lattice_constants_Å": {"HSE06": [4.039], "r²SCAN+rVV10": [4.007], "rev-vdW-DF2": [4.049]}, "bonds_in_HSE06_Å": {"In–Se": [2.65], "In–In": [2.8]}, "band_gap_eV": {"HSE06": 2.27, "screened hybrid": 3.18, "r²SCAN+rVV10": 2.07, "rev-vdW-DF2": 1.46, "r²SCAN+rVV10 with spin–orbit coupling": 2.05, "G₀W₀ from r²SCAN, on HSE06's structure": 3.02}, "valence_band_from_the_vacuum_eV": {"HSE06": -6.43, "screened hybrid": -6.95, "r²SCAN+rVV10": -6.27, "rev-vdW-DF2": -6.16, "r²SCAN+rVV10 with spin–orbit coupling": -6.24}, "static_screening_length_in_r²SCAN+rVV10_Å": 40.1, "carriers_trapped_by_the_perfect_sheet": {"about": "In the same cells and methods, the sheet with no defect was searched for a pair of holes or of electrons that traps itself, from joined atoms and broken bonds, and in HSE06 for a single carrier, from a few distortions. A positive depth means that they are lower trapped than in the band, and a negative one that the state is metastable. No barrier to trapping was calculated, and none of this was checked against a measurement.", "states": [{"carriers": "a hole", "structure_in_HSE06": "No bond is made or broken. The largest moment is 0.09 μB, on Se.", "transition": "(+1/0)", "above_the_valence_band_eV": {"HSE06": -0.24, "screened hybrid": 0.2}}, {"carriers": "two holes", "structure_in_HSE06": "One In lies 1.09 Å outwards from a site of In, with 3 Se at 2.52 Å. One In lies 1.09 Å outwards from a site of In, with 3 Se at 2.52 Å. Those two sites are 2.80 Å apart, one above the other.", "transition": "(+2/0)", "above_the_valence_band_eV": {"HSE06": -0.41, "screened hybrid": -0.05, "r²SCAN+rVV10": -0.74}}]}, "formation_energy_eV_per_formula_unit": {"HSE06": -1.29, "r²SCAN+rVV10": -1.2, "rev-vdW-DF2": -0.89}}, "formation_energy_when_neutral_eV": {"caution": "Some of these results are doubtful; see the notes after them.", "from hcp Ti": {"HSE06": 1.82, "r²SCAN+rVV10": 1.84, "rev-vdW-DF2": 1.65}, "notes_on_the_results": {"caution": ["At the charge 0, r²SCAN+rVV10 has another shape or spin than HSE06, and rev-vdW-DF2 starts from that."]}}, "energy_released_as_the_free_neutral_atom_joins_the_sheet_eV": {"HSE06": 2.27, "r²SCAN+rVV10": 3.03, "rev-vdW-DF2": 3.76}, "charge_with_the_Fermi_level_at_mid_gap": {"HSE06": "+1", "screened hybrid": "+1", "r²SCAN+rVV10": "+1 or 0", "rev-vdW-DF2": "0"}, "charges_stable_within_the_gap": {"HSE06": [2, 1, 0, -1], "screened hybrid": [2, 1, 0, -1]}, "charge_transition_levels": [{"transition": "(+2/+1)", "from_the_vacuum_eV": {"HSE06": -5.84, "screened hybrid": -5.88, "r²SCAN+rVV10": -6.1, "rev-vdW-DF2": -6.58, "r²SCAN+rVV10 with spin–orbit coupling": -6.1}, "above_the_valence_band_eV": {"HSE06": 0.6, "screened hybrid": 1.06, "r²SCAN+rVV10": 0.17, "rev-vdW-DF2": -0.42, "r²SCAN+rVV10 with spin–orbit coupling": 0.14}, "below_the_conduction_band_eV": {"HSE06": 1.67, "screened hybrid": 2.12, "r²SCAN+rVV10": 1.9, "rev-vdW-DF2": 1.89, "r²SCAN+rVV10 with spin–orbit coupling": 1.9}}, {"transition": "(+1/0)", "caution": "Some of these results are doubtful; see the notes after them.", "from_the_vacuum_eV": {"HSE06": -4.96, "screened hybrid": -5.03, "r²SCAN+rVV10": -5.31, "rev-vdW-DF2": -5.55, "r²SCAN+rVV10 with spin–orbit coupling": -5.31}, "above_the_valence_band_eV": {"HSE06": 1.47, "screened hybrid": 1.91, "r²SCAN+rVV10": 0.96, "rev-vdW-DF2": 0.61, "r²SCAN+rVV10 with spin–orbit coupling": 0.93}, "below_the_conduction_band_eV": {"HSE06": 0.79, "screened hybrid": 1.27, "r²SCAN+rVV10": 1.11, "rev-vdW-DF2": 0.85, "r²SCAN+rVV10 with spin–orbit coupling": 1.12}, "notes_on_the_results": {"caution": ["At the charge 0, r²SCAN+rVV10 has another shape or spin than HSE06, and rev-vdW-DF2 starts from that."]}}, {"transition": "(0/-1)", "caution": "Some of these results are doubtful; see the notes after them.", "from_the_vacuum_eV": {"HSE06": -4.2, "screened hybrid": -4.25, "r²SCAN+rVV10": -4.12, "r²SCAN+rVV10 with spin–orbit coupling": -4.12}, "above_the_valence_band_eV": {"HSE06": 2.23, "screened hybrid": 2.7, "r²SCAN+rVV10": 2.15, "r²SCAN+rVV10 with spin–orbit coupling": 2.12}, "below_the_conduction_band_eV": {"HSE06": 0.04, "screened hybrid": 0.48, "r²SCAN+rVV10": -0.07, "r²SCAN+rVV10 with spin–orbit coupling": -0.07}, "notes_on_the_results": {"caution": ["At the charge 0, r²SCAN+rVV10 has another shape or spin than HSE06, and rev-vdW-DF2 starts from that."]}}], "agreement_of_the_methods": "HSE06, r²SCAN+rVV10 and rev-vdW-DF2 agree on the sign of the formation energy from the elements, and span 0.19 eV, or 10% of the largest. HSE06, screened hybrid, r²SCAN+rVV10 and rev-vdW-DF2 disagree on its charge at mid-gap, though a level lies close to there. From the vacuum, the 4 functionals' (+2/+1) levels span 0.74 eV, or 33% of HSE06's gap. From the vacuum, the 4 functionals' (+1/0) levels span 0.59 eV, or 26% of HSE06's gap. From the vacuum, the 3 functionals' (0/-1) levels span 0.13 eV, or 6% of HSE06's gap.", "states": [{"charge": 2, "method": "HSE06", "net_spin_μB": 2, "structure": "One Ti lies 1.26 Å beyond the sheet's outer plane of atoms, in a hollow, with 3 Se at 2.60 Å and 3 In at 3.58 Å.", "largest_moments_μB": ["Ti 1.86"], "Bader_charges_e": ["Ti +1.36"], "one_electron_levels_in_the_gap_eV": {"HSE06": [], "r²SCAN+rVV10 with spin–orbit coupling": ["0.24 (×2): filled", "1.68: empty", "1.84 (×2): empty", "1.87: empty"]}, "charge_correction_eV": 2.91, "nearest_atoms": ["Ti 0.00 0.00 3.77", "Se 1.95 1.13 2.48", "Se -0.01 -2.26 2.49", "Se -1.96 1.13 2.49", "In 2.11 -1.23 1.16", "In -0.01 2.45 1.16", "In -2.13 -1.23 1.16"], "next_states_found": [{"higher_by_eV": {"HSE06": 0.13}, "net_spin_μB": 2, "structure": "One Ti lies 1.39 Å beyond the sheet's outer plane of atoms, in line with a site of In along the normal, with 3 Se at 2.61 Å and 1 In at 3.05 Å. The sheet bends by 0.2 Å across the cell."}]}, {"charge": 1, "method": "HSE06", "net_spin_μB": 1, "structure": "One Ti lies 0.52 Å beyond the sheet's outer plane of atoms, in a hollow, with 3 Se at 2.47 (×2) and 2.64 Å and 3 In at 2.70, 3.25 and 3.27 Å. Of the host's atoms, these have drawn apart: In–Se from 2.65 to 3.25 Å and In–Se from 2.65 to 3.33 Å.", "largest_moments_μB": ["Ti 1.06"], "Bader_charges_e": ["Ti +1.33"], "one_electron_levels_in_the_gap_eV": {"HSE06": ["0.31: up, filled, 34% on Ti, 33% on In, 33% on Se", "0.61: down, filled, 39% on In, 34% on Se, 26% on Ti"], "r²SCAN+rVV10 with spin–orbit coupling": ["0.35: filled", "0.47: filled", "0.58: filled", "1.80: empty", "1.91: empty", "1.96: empty", "2.04: empty"]}, "charge_correction_eV": 0.71, "nearest_atoms": ["Ti 0.00 0.00 3.17", "Se 1.65 1.83 3.04", "Se -0.73 -2.36 2.98", "Se -2.25 1.28 2.65", "In 1.58 -0.94 1.19", "In -0.29 2.69 1.37", "In -2.49 -1.11 1.36"], "next_states_found": [{"higher_by_eV": {"HSE06": 0.21}, "net_spin_μB": 1, "structure": "One Ti lies 0.81 Å beyond the sheet's outer plane of atoms, in line with a site of In along the normal, with 3 Se at 2.51 and 2.56 (×2) Å and 1 In at 2.64 Å. Of the host's atoms, these have drawn apart: In–Se from 2.65 to 3.65 Å. The sheet bends by 0.2 Å across the cell."}, {"higher_by_eV": {"HSE06": 0.32}, "net_spin_μB": 3, "structure": "One Ti lies 0.43 Å beyond the sheet's outer plane of atoms, in a hollow, with 3 Se at 2.54 Å and 3 In at 2.91 (×2) and 2.95 Å."}]}, {"charge": 0, "method": "HSE06", "net_spin_μB": 2, "structure": "One Ti lies 0.46 Å beyond the sheet's outer plane of atoms, in a hollow, with 3 Se at 2.56 (×2) and 2.62 Å and 3 In at 2.72, 3.01 and 3.10 Å. Of the host's atoms, these have drawn apart: In–Se from 2.65 to 3.35 Å and In–Se from 2.65 to 3.51 Å.", "largest_moments_μB": ["Ti 1.62", "Se 0.08", "Se 0.06", "In 0.06", "Se 0.05"], "Bader_charges_e": ["Ti +1.19"], "one_electron_levels_in_the_gap_eV": {"HSE06": ["0.62: up, filled, 44% on Ti, 30% on Se, 26% on In", "0.84: up, filled, 47% on Ti, 28% on In, 25% on Se", "0.98: up, filled, 63% on Ti, 25% on Se, 11% on In", "0.96: down, filled, 47% on In, 37% on Se, 16% on Ti"], "r²SCAN+rVV10 with spin–orbit coupling": ["0.07 (×4): filled", "0.48 (×2): filled", "0.68 (×2): filled", "2.01 (×2): empty"]}, "nearest_atoms": ["Ti 0.00 0.00 3.16", "Se 1.78 1.83 3.28", "Se -0.64 -2.49 3.13", "Se -2.28 1.25 2.77", "In 1.56 -0.95 1.14", "In -0.12 2.51 1.50", "In -2.30 -1.20 1.47"], "next_states_found": [{"higher_by_eV": {"HSE06": 0.02}, "net_spin_μB": 0, "structure": "One Se lies 1.48 Å outwards and 0.43 Å sideways from a site of Se, with 1 Ti at 2.32 Å and 1 In at 2.71 Å. From it, that site's other neighbours are 2 In at 3.85 Å. One Ti lies 0.35 Å beyond the sheet's outer plane of atoms, with 3 Se at 2.32 and 2.68 (×2) Å and 4 In at 2.74 (×2), 3.54 and 3.62 Å. Around a taken site of Se, In–In has closed from 4.04 to 3.55 Å. The sheet bends by 0.2 Å across the cell."}, {"higher_by_eV": {"HSE06": 0.12}, "net_spin_μB": 2, "structure": "One Se lies 1.13 Å outwards and 0.52 Å sideways from a site of Se, with 1 Ti at 2.43 Å and 1 In at 2.61 Å. From it, that site's other neighbours are 2 In at 3.52 Å. One Ti lies 0.68 Å beyond the sheet's outer plane of atoms, with 3 Se at 2.43 and 2.67 (×2) Å and 3 In at 2.79 (×2) and 3.50 Å. Around a taken site of Se, In–In has closed from 4.04 to 3.44 Å."}]}, {"charge": -1, "method": "HSE06", "net_spin_μB": 1, "structure": "One Se lies 1.81 Å outwards and 0.54 Å sideways from a site of Se, with 1 Ti at 2.31 Å and 1 In at 2.76 Å. From it, that site's other neighbours are 2 In at 4.05 Å. One Ti lies 0.45 Å outwards and 1.29 Å sideways from a site of Se, with 3 Se at 2.31 and 2.84 (×2) Å and 3 In at 2.79 (×2) and 3.07 Å. Of the host's atoms, these have drawn together: In–In from 4.04 to 3.20 Å (×2). The sheet bends by 0.2 Å across the cell.", "largest_moments_μB": ["Ti 1.07", "Se -0.07"], "Bader_charges_e": ["Se -0.86", "Ti +1.30"], "one_electron_levels_in_the_gap_eV": {"HSE06": ["0.13: up, filled, 65% on Se, 34% on In", "0.19: up, filled, 62% on Se, 36% on In", "0.65: up, filled, 43% on Se, 38% on In, 19% on Ti", "0.75: up, filled, 74% on Ti, 18% on Se, 8% on In", "1.01: up, filled, 43% on In, 30% on Se, 27% on Ti", "0.13: down, filled, 65% on Se, 34% on In", "0.19: down, filled, 63% on Se, 36% on In", "0.80: down, filled, 44% on In, 43% on Se, 13% on Ti", "1.17: down, filled, 50% on In, 32% on Se, 18% on Ti"], "r²SCAN+rVV10 with spin–orbit coupling": ["0.13 (×2): filled", "0.19 (×2): filled", "0.64: filled", "0.76: filled", "0.91: filled", "1.01: filled", "1.51: filled"]}, "charge_correction_eV": 0.7, "nearest_atoms": ["Se 0.68 0.40 4.44", "Ti -0.90 -0.52 3.03", "In 1.56 0.90 1.87", "In -1.51 1.52 1.22", "In 0.56 -2.07 1.22", "Se -1.72 -3.19 2.56", "Se -3.62 0.10 2.55", "In -3.79 -2.19 1.26", "Se 2.12 3.56 2.69", "Se 4.14 0.06 2.68"], "next_states_found": [{"higher_by_eV": {"HSE06": 0.37}, "net_spin_μB": 3, "structure": "One Se lies 0.95 Å outwards and 0.67 Å sideways from a site of Se, with 1 Ti at 2.53 Å and 2 In at 2.69 and 2.81 Å. From it, that site's other neighbours are 1 In at 3.55 Å. One Ti lies 0.53 Å beyond the sheet's outer plane of atoms, in a hollow, with 3 Se at 2.53, 2.56 and 2.64 Å and 3 In at 2.79, 2.95 and 3.08 Å. Around a taken site of Se, In–In has closed from 4.04 to 3.28 Å. Of the host's atoms, these have drawn apart: In–Se from 2.65 to 3.64 Å."}]}], "lowest_neutral_shapes_of_the_search": [{"method": "r²SCAN+rVV10, roughly, in the small cell", "above_the_lowest_eV": 0.0, "net_spin_μB": 0, "structure": "One Se lies 1.66 Å outwards and 0.47 Å sideways from a site of Se, with 1 Ti at 2.30 Å and 1 In at 2.76 Å. From it, that site's other neighbours are 2 In at 3.88 and 3.99 Å. One Ti lies 0.41 Å beyond the sheet's outer plane of atoms, with 3 Se at 2.30, 2.65 and 2.70 Å and 4 In at 2.75, 2.77, 3.35 and 3.58 Å. Around a taken site of Se, In–In has closed from 4.01 to 3.35 Å. Of the host's atoms, these have drawn together: In–In from 4.01 to 3.26 Å."}, {"method": "r²SCAN+rVV10, roughly, in the small cell", "above_the_lowest_eV": 0.11, "net_spin_μB": 0, "structure": "One Se lies 1.27 Å outwards and 0.53 Å sideways from a site of Se, with 1 Ti at 2.35 Å and 1 In at 2.65 Å. From it, that site's other neighbours are 2 In at 3.68 Å. One Ti lies 0.44 Å beyond the sheet's outer plane of atoms, with 3 Se at 2.35 and 2.67 (×2) Å and 3 In at 2.72 (×2) and 3.49 Å."}, {"method": "r²SCAN+rVV10, roughly, in the small cell", "above_the_lowest_eV": 0.15, "net_spin_μB": 2, "structure": "One Ti lies 0.44 Å beyond the sheet's outer plane of atoms, in a hollow, with 3 Se at 2.47, 2.57 and 2.59 Å and 3 In at 2.71, 2.86 and 3.14 Å. Of the host's atoms, these have drawn apart: In–Se from 2.64 to 3.60 Å."}, {"method": "r²SCAN+rVV10, roughly, in the small cell", "above_the_lowest_eV": 0.17, "net_spin_μB": 2, "structure": "One Se lies 1.13 Å outwards and 0.51 Å sideways from a site of Se, with 1 Ti at 2.41 Å and 1 In at 2.62 Å. From it, that site's other neighbours are 2 In at 3.54 Å. One Ti lies 0.59 Å beyond the sheet's outer plane of atoms, in a hollow, with 3 Se at 2.41 and 2.63 (×2) Å and 3 In at 2.77 (×2) and 3.39 Å."}], "run_times": ["r²SCAN+rVV10 single point in our DFT code (36 atoms): 12 s on 4 vCPUs (AMD EPYC).", "r²SCAN+rVV10 rough relaxations of the search, up to eight in turn, in our DFT code, 28 runs (37 atoms): 60 to 14,341 s each on 4 vCPUs (AMD EPYC, Intel Xeon).", "relaxations with a learned potential, and not DFT (37 atoms): 17 s on one shared H100.", "relaxations with the learned potential PET-MAD, and not DFT (37 atoms): 99 s on 16 vCPUs (Intel Xeon).", "r²SCAN+rVV10 single point in our DFT code, 6 runs (144 to 145 atoms): 72 to 621 s each on 16 vCPUs (AMD EPYC, Intel Xeon).", "r²SCAN+rVV10 relaxation in our DFT code, in which at least one calculation stopped for want of memory, 4 runs (145 atoms): 472 to 1,109 s each on 16 vCPUs (AMD EPYC).", "r²SCAN+rVV10 relaxation in our DFT code, 4 runs (145 atoms): 26 to 38 s each on one H200.", "r²SCAN+rVV10 relaxation in our DFT code, 12 runs (145 atoms): 284 to 821 s each on 16 vCPUs (AMD EPYC, Intel Xeon).", "HSE06 single point in our DFT code (144 atoms): 15 s on one H200.", "HSE06 relaxation in our DFT code, 19 runs (145 atoms): 22 to 93 s each on one H200.", "HSE06 search for a lower electronic state in our DFT code, 4 runs (145 atoms): 62 to 78 s each on one H200.", "r²SCAN+rVV10 search for a lower electronic state in our DFT code, 3 runs (145 atoms): 387 to 735 s each on 16 vCPUs (AMD EPYC, Intel Xeon).", "screened hybrid single point in our DFT code (144 atoms): 53 s on one H200.", "screened hybrid single point with a search for a lower electronic state in our DFT code, 4 runs (145 atoms): 218 to 625 s each on one H200.", "rev-vdW-DF2 single point in our DFT code (144 atoms): 48 s on 16 vCPUs (AMD EPYC).", "rev-vdW-DF2 relaxation with a search for a lower electronic state in our DFT code, 4 runs (145 atoms): 151 to 484 s each on 16 vCPUs (AMD EPYC).", "r²SCAN+rVV10 spin–orbit single point in our DFT code (144 atoms): 18 s on one H200.", "r²SCAN+rVV10 spin–orbit single point with a search for a lower electronic state in our DFT code, 4 runs (145 atoms): 25 to 78 s each on one H200.", "HSE06 search for a lower electronic state in our DFT code (145 atoms): 2,371 s on 32 vCPUs (AMD EPYC).", "r²SCAN+rVV10 search for a lower electronic state in our DFT code, in which at least one calculation stopped for want of memory (145 atoms): 391 s on 16 vCPUs (AMD EPYC).", "r²SCAN+rVV10 search for a lower electronic state in our DFT code (145 atoms): 26 s on one H200."]}